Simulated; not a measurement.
{"formula": "Cs2LiYCl6", "space_group": "Fm-3m", "property": "Seebeck coefficient against doping and temperature", "of": {"carriers": "electrons"}, "method": {"name": "Boltzmann equation at a constant relaxation time, on HSE06's bands with spin–orbit coupling, as our own script fitted them to its levels and r²SCAN's", "program": "The DFT code and BoltzTraP2 26.3.1", "known_error": "In our only tests with gaps over 1 eV in r²SCAN, on three oxides and TiCoSb, whose gaps reach 2.2 eV, it fell short of all 14 measured coefficients, typically by a third."}, "notes": ["BoltzTraP2 interpolated the bands from 38 k-points that symmetry leaves distinct, and misses further points near the edges by about 1 meV.", "Each mass is that of one parabolic band with as many electrons and the same conductivity or Seebeck coefficient.", "While one sign of carrier conducts, the coefficient depends on how the relaxation time changes with energy, and not on its length. The second set of values has scattering in proportion to the density of states, which in doped crystals missed measurements by more, nearly always falling short, and sometimes had the wrong sign.", "Doping only moves the Fermi level in the static crystal's bands, which is crude at 10²¹ per cm³. Phonon drag and polarons are left out, and whether the crystal can be so doped or so heated isn't calculated.", "The remaining notes are on the crystal's structure and ground state.", "The gap of a halide in r²SCAN+rVV10 is typically 25 to 35% too narrow, by our tests."], "caution": "Some of these results are doubtful; see the notes after them.", "values": {"net_doping_per_cm3": [1e+18, 1e+19, 1e+20, 1e+21], "seebeck_coefficient_microvolt_per_K": {"300 K": [-635, -437, -248, -99], "600 K": [-739, -540, -344, -162], "900 K": [-788, -589, -392, -200]}, "seebeck_coefficient_with_scattering_by_density_of_states_microvolt_per_K": {"300 K": [-553, -356, -173, -41], "600 K": [-660, -462, -267, -95], "900 K": [-721, -523, -326, -141]}, "conductivity_over_relaxation_time_1e18_per_ohm_m_s": {"300 K": [0.018, 0.18, 1.7, 15], "600 K": [0.014, 0.14, 1.4, 13], "900 K": [0.011, 0.11, 1.1, 10]}, "fermi_level_above_the_conduction_band_bottom_eV": {"300 K": [-0.12, -0.06, 0.0, 0.11], "600 K": [-0.31, -0.19, -0.07, 0.07], "900 K": [-0.53, -0.35, -0.17, 0.02]}, "conductivity_mass_in_electron_masses": {"300 K": [1.6, 1.6, 1.6, 1.9], "600 K": [2.0, 2.0, 2.0, 2.2], "900 K": [2.5, 2.5, 2.5, 2.7]}, "seebeck_mass_in_electron_masses": {"300 K": [3.0, 3.0, 3.1, 3.6], "600 K": [3.3, 3.3, 3.4, 3.4], "900 K": [3.3, 3.3, 3.2, 3.2]}, "highest_power_factor_over_relaxation_time_1e10_W_per_m_K2_s": {"300 K": 15, "600 K": 33, "900 K": 41}, "doping_at_that_power_factor_per_cm3": {"300 K": 7e+20, "600 K": 1e+21, "900 K": 1e+21}, "seebeck_coefficient_at_that_power_factor_microvolt_per_K": {"300 K": -120, "600 K": -162, "900 K": -200}, "gap_of_these_bands_eV": 6.29}, "structure": {"cell": {"a": 10.387}, "sites": [["Cs", "8c", 0.25, 0.25, 0.25], ["Li", "4a", 0, 0, 0], ["Y", "4b", 0.5, 0.5, 0.5], ["Cl", "24e", 0.2474, 0, 0]], "relaxed_in": "r²SCAN+rVV10", "starting_structure": "a measured one from the Crystallography Open Database"}, "ground_state": {"method": "r²SCAN+rVV10", "program": "dft", "energy_above_hull_meV_per_atom": 0, "magnetic_order": "none"}, "notes_on_the_results": {"notes": ["The bands are r²SCAN's, corrected by a fit to HSE06's own levels at 34 k-points. Near the edges the fit misses a point that is left out of it by about 2 meV, on average.", "The bands have a gap of 6.29 eV, against a gap of 5.40 eV in r²SCAN with spin–orbit coupling.", "Within 0.3 eV of their bottom, the conduction bands have minima at Γ (one valley, shared by 2 bands) and at Γ (one valley, 0.04 eV higher).", "The highest power factor is sought among the dopings of 10¹⁷ to 10²¹ per cm³ that give the coefficient the carriers' own sign, and leave the Fermi level within 0.5 eV of the gap. At 600 and 900 K it is still rising at one of those limits."]}, "run_times": {"this_property": ["r²SCAN single point, 2 runs (10 atoms): 5 s (5×5×5 k-mesh) and 6 s (3×3×3 k-mesh) on 4 vCPUs (AMD EPYC).", "r²SCAN single point with band energies, 2 runs (10 atoms, 3×3×3 k-mesh): 5 s (bands at 2 k-points) and 7 s (bands at 20 k-points) on 4 vCPUs (AMD EPYC).", "r²SCAN+SOC single point with band energies, 3 runs (10 atoms, 3×3×3 k-mesh): from 11 s (bands at 3 k-points) to 22 s (bands at 10 k-points) on 4 vCPUs (AMD EPYC), summing to 48 s.", "r²SCAN+SOC single point with band energies (10 atoms, 3×3×3 k-mesh, bands at 43 k-points): 16 s on 16 vCPUs (AMD EPYC).", "Gaussian-process model of a hybrid's correction to the bands, 3 runs: 1 to 2 s each on 4 vCPUs, summing to 5 s.", "HSE06+SOC single point with band energies, 2 runs (10 atoms, 16 k-points, light settings): 35 s (bands at 3 k-points) and 1.8 min (bands at 28 k-points) on 16 vCPUs (AMD EPYC).", "BoltzTraP2, band interpolation and Boltzmann transport (10 atoms, 14 bands, 38 irreducible k-points): 5 s on 4 vCPUs (AMD EPYC).", "BoltzTraP2, band interpolation and search for valleys (10 atoms, 14 bands, 38 irreducible k-points): 2 s on 4 vCPUs (AMD EPYC).", "Together these used 48 vCPU-minutes."]}}